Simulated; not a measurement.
{"formula": "As2Se3", "space_group": "C2/m", "property": "point defect", "of": {"defect": "O on Se's site", "site": ["Se", "4i", 0.2728, 0, 0.3346]}, "method": {"name": "HSE06 supercell at one k-point, with the atoms relaxed from where r²SCAN+rVV10 left them after a search in PBEsol, and corrected for its size, with r²SCAN+rVV10's changes of energy in a larger supercell of 100 atoms", "program": "VASP 6.6.1, with our DFT code for the band gap and the permittivities, and pydefect 0.10.1 for the correction", "known_error": "This sort of defect wasn't checked systematically, but donors' levels deeper than 0.1 eV were 0.3 eV from measured ones on average, and anion vacancies' 0.5 eV; those tests had no larger supercell and no relaxation in the hybrid."}, "notes": ["An electron that might trap itself beside it wasn't sought. Only the nearest neighbours are listed, so longer bonds may be left out. An element's sites are numbered in the order in which the structure lists them.", "The remaining notes are on the crystal's structure and ground state.", "The measured crystal that matches it was made under high pressure, and may be only metastable at normal pressure.", "A real form can lie above another if it is made at high pressure or temperature. DFT can also misrank two forms, as r²SCAN puts rutile above anatase, and hcp Co above bcc."], "caution": "Some of these results are doubtful; see the notes after them.", "values": {"host_band_gap_eV": 1.0, "stable_charges": [0, -2], "transition_levels": [{"charges": "0/-2", "above_valence_band_eV": 0.72, "below_conduction_band_eV": 0.28}]}, "structure": {"cell": {"a": 13.679, "b": 3.734, "c": 9.503, "beta": 94.74}, "sites": [["As", "4i", 0.1154, 0, 0.4328], ["As", "4i", 0.2955, 0, 0.8623], ["Se", "4i", 0.1309, 0, 0.9661], ["Se", "4i", 0.2728, 0, 0.3346], ["Se", "4i", 0.4665, 0, 0.7111]], "relaxed_in": "r²SCAN+rVV10", "starting_structure": "a measured one from the Crystallography Open Database"}, "ground_state": {"method": "r²SCAN+rVV10", "program": "our DFT code", "energy_above_hull_meV_per_atom": 14, "magnetic_order": "none"}, "notes_on_the_results": {"notes": ["Charges from +2 to −2 were calculated, in a supercell of 50 atoms whose images lie 9.5 Å apart. There, at one mean-value k-point, away from Γ, VASP relaxed 68 defect structures with PBEsol, and then, with r²SCAN+rVV10, the best at each charge that the defect held. A relaxation stops, often at its first step in the second functional, once it is predicted to gain under 4 meV more in the first or 8 meV in the second, and that gain is counted. One that runs out of steps may have up to 50 meV left. The size correction (after Kumagai and Oba) uses a static permittivity of 13 to 99 by axis. Each of three sites of Se had its own search through the charges. The numbers here are for the site Se2, on which the defect costs least in r²SCAN+rVV10, to within 0.1 eV, in mid-gap.", "VASP then relaxed the perfect cell and five of the defect's structures in HSE06, on the same lattice but without dispersion forces. The perfect cell's atoms moved by up to 0.04 Å, which gained 0.12 eV, and the defect's structures were given the same moves beforehand. The valence-band top is the perfect cell's highest level, moved by r²SCAN's step from its k-point to the true top. The gap of 1.00 eV is HSE06's by our DFT code on r²SCAN's structure, less the 0.06 eV by which relaxing narrowed it at the cell's k-point.", "With r²SCAN+rVV10, VASP also relaxed the states that are stable or nearly so in a larger supercell, of 100 atoms whose images lie 13.7 Å apart, and corrected them likewise. That changed their energies by +0.02 eV at 0, +0.01 eV at −1 and −0.05 eV at −2. HSE06 wasn't run in that cell, and its energies at those charges are given the same changes.", "As the Fermi level rises through the gap, the defect's charge goes from 0 to −2. (0/−2) lies 0.72 eV above the valence-band top and 0.28 eV below the conduction-band bottom. It takes more than one electron at once (negative U), and there the charge −1 lies 0.43 eV higher. No positive state was found to be stable in the gap (though the crossing (+2/0) lies only 0.13 eV inside the valence band).", "Counting from the valence-band top, the study from r²SCAN+rVV10's energies, in HSE06's gap of 1.06 eV on r²SCAN's structure, has (0/−2) at 0.70 eV.", "At a charge of 0, it has 3 As at 1.70 to 2.51 Å, where Se had 3 As at 2.40 to 2.74 Å, and lies 0.7 Å off the site. At a charge of −2, it has 2 As at 1.84 Å, where Se had 3 As at 2.40 to 2.74 Å, and lies 0.9 Å off the site, and one As atom has moved 0.7 Å away from the defect's site.", "At a charge of +2 it can rearrange, but the best such structure that was found misses being stable by 0.26 eV where it comes nearest: it has 1 Se at 1.83 Å and 2 As at 1.84 to 2.84 Å, where Se had 3 As at 2.40 to 2.74 Å, and lies 1.9 Å off the site, and one As atom has moved 0.8 Å away from the defect's site.", "The defect's own relaxation in HSE06 gained 0.03 eV at +2, 0.15 eV at +1, 0.03 eV at 0, 0.03 eV at −1 and 0.06 eV at −2.", "The following capture's numbers are only for information, and aren't settled, since one of its two states isn't counted as stable. At a charge of −1 the defect can capture an electron from the conduction-band bottom, which frees 0.71 eV. The atoms then move, by 4.8 amu^½ Å in mass-weighted distance, and give 0.53 eV to phonons, so the emission peaks at 0.18 eV. Of that relaxation, 0.12 eV is the correction for the cell's size, mostly for the ions' polarisation beyond it. The motion and its forces are only those within the cell. By the forces that set off that motion, the phonons' mean energy is 14 meV, and so the Huang–Rhys factor is 37. That makes the band 0.21 eV wide at half its height in the cold, and 0.40 eV at 300 K. The two states' parabolas cross 0.01 eV up, which is the classical barrier to capture without light. Any error in HSE06's gap passes into these energies. This capture is at the level (−1/−2), 0.29 eV above the valence-band top and 0.71 eV below the conduction-band bottom. That isn't among the levels above, since the state at a charge of −1 misses being stable by 0.43 eV where it comes nearest. In that state, with one unpaired electron and 59% of the atoms' spin on one As and one Se, it has 2 As at 1.84 Å, where Se had 3 As at 2.40 to 2.74 Å, and lies 0.9 Å off the site, and one As atom has moved 0.8 Å away from the defect's site.", "That near the conduction-band bottom, and at so high a charge, (0/−2) may not lie in the gap at all, given the error of the correction for the cell's size.", "The levels on the other sites are only for information, and are from r²SCAN+rVV10's energies in the first supercell, counted from HSE06's valence-band top. On Se3 it costs 0.09 eV more in mid-gap, and has (0/−2) unsettled at 0.80 eV. On Se1 it costs 0.29 eV more in mid-gap, and has (0/−2) at 0.66 eV. So a lower state on another site may have been missed.", "The remaining notes are on the crystal's structure and ground state.", "The crystal lies 14 meV per atom above another structure of this formula, a measured one (COD 9011471) in space group P2_1/c, whose strongest bonds, judged by their lengths, form layers.", "At its size, the gap in r²SCAN+rVV10 is typically 20 to 40% too narrow, by our tests, and can be under half the real one."]}, "run_times": {"this_property": ["Our DFT code, r²SCAN single point, 2 runs (10 atoms): 6 s (40 k-points) and 14 s (160 k-points) on 4 vCPUs (AMD EPYC).", "Our DFT code, r²SCAN single point with band energies, 2 runs (10 atoms, 108 k-points): 7 s (bands at 67 k-points) and 11 s (bands at 157 k-points) on 16 vCPUs (AMD EPYC).", "Our DFT code, r²SCAN single point with band energies, 5 runs (10 atoms): from 9 s (108 k-points, bands at 10 k-points) to 18 s (108 k-points, bands at 55 k-points) on 4 vCPUs (AMD EPYC), summing to 65 s.", "Our DFT code, HSE06 single point with band energies (10 atoms, 81 k-points, bands at 13 k-points): 4.7 min on 16 vCPUs (AMD EPYC).", "Our DFT code, r²SCAN DFPT Γ-point phonons, permittivity and Born charges with their ground state (10 atoms, 108 k-points, 450-point k-mesh for the density and further k-points of its own for the field's response): 3.0 min on 16 vCPUs (AMD EPYC).", "pydefect, finite-size charge corrections, 81 runs: 2 to 4 s each on 4 vCPUs, summing to 3.9 min.", "Its runs, timed or not, include those on the perfect crystal, and the semilocal search for the defect's structures."]}}